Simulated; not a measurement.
{"formula": "AuGeSiP3", "space_group": "Cm", "property": "Mössbauer parameters", "of": {"nucleus": "197Au"}, "method": {"name": "r²SCAN", "program": "dft", "known_error": "Those of linear gold(I) were 11 to 38% too small, and those of square-planar gold(III) up to 1.9 mm/s off, most of all where the measured one is near zero."}, "notes": ["Spin–orbit coupling is left out, which can move the gradients at and beside Au. In our tests it moved some heavy elements' by next to nothing, and Bi's in Bi₂Se₃ by over half."], "caution": "The crystal's structure or ground state is in some doubt; see the notes after the results.", "values": {"sites": {"Au": {"isomer_shift_mm_per_s": null, "quadrupole_splitting_mm_per_s": -0.52, "Vzz_1e21_V_per_m2": -4.77, "asymmetry": 0.48, "Vzz_axis": "at 52° to its shortest bond (to P)"}}}, "structure": {"cell": {"a": 12.633, "b": 3.796, "c": 5.508, "beta": 115.67}, "sites": [["Au", "2a", 0, 0, 0], ["Ge", "2a", 0.3338, 0, 0.3345], ["Si", "2a", 0.664, 0, 0.6634], ["P", "2a", 0.17, 0, 0.9095], ["P", "2a", 0.5036, 0, 0.2789], ["P", "2a", 0.8255, 0, 0.5839]], "relaxed_in": "r²SCAN", "starting_structure": "a calculated one from the Open Quantum Materials Database"}, "ground_state": {"method": "r²SCAN", "program": "dft", "energy_above_hull_meV_per_atom": 61, "magnetic_order": "none"}, "notes_on_the_results": {"notes": ["The parameters are for atoms at rest. Velocities are for the γ ray of 77.3 keV. The splitting has the sign of eQVzz, for the ground level's tabulated quadrupole moment Q of +547 mb (Stone, IAEA, INDC(NDS)-0833, 2021).", "At Au the isomer shift comes out as +1.10 mm/s.", "By Löwdin's projections in the DFT code, Au's d orbitals hold 9.63 electrons, and dxy + dx²−y² − (dxz + dyz)/2 − dz² is +0.01, with z along the axis of Vzz. These counts move charge from anions to cations, so they compare only between sites with like neighbours, and to about 0.03 electron. A positive imbalance makes Vzz more positive, but uneven p orbitals, which aren't counted, often outweigh it.", "The isomer shift is against a source in Pt, from the density at the nucleus by a straight line that is fitted to the measured shifts of 12 sites. It misses those by nearly a fifth of their range, so the shift isn't given as a value.", "The remaining notes are on the crystal's structure and ground state.", "The ground state's bands, in r²SCAN, touch or overlap only slightly, and that functional can close a real gap."]}, "run_times": {"this_property": ["r²SCAN single point with electric field gradients (6 atoms, 3,456 k-points): 58 s on 4 vCPUs (Intel Xeon).", "r²SCAN single point with electric field gradients on a coarser k-mesh as a check (6 atoms, 1,536 k-points): 1.7 min on 4 vCPUs (Intel Xeon).", "r²SCAN single point (6 atoms, 972 k-points): 18 s on 16 vCPUs (AMD EPYC).", "Together these used 15 vCPU-minutes."]}}